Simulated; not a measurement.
{"formula": "K2Ni(NO3)4", "space_group": "Cc", "property": "electric field gradients and quadrupole couplings", "method": {"name": "r²SCAN+U (U = 2.4 eV on Ni)", "program": "our DFT code", "known_error": "In our tests on 74 crystals, none a known magnet or with a U, 83 quadrupole couplings lay typically 10% from the measured ones, but small ones can be far off, and in four salts with nearly degenerate d orbitals Fe's Mössbauer splittings were mostly 1.6 to 3 times too large."}, "notes": ["The gradients are for atoms at rest. Vzz is the tensor's principal value of largest size. A coupling is the size of eQVzz/h, for the isotope's tabulated quadrupole moment Q (Stone, IAEA, INDC(NDS)-0833, 2021). A site's number counts its element's sites in the structure's order.", "The gradient at Ni is less sure than the known error says. In our repeats of gradients over 0.3 × 10²¹ V/m² that passed our other checks, our DFT code's and VASP's sizes differed by over a quarter at 17 of 48 sites of Ni and 12 of 44 of Ir, against 4% of all others.", "The gradients are those of the magnetic state, whose order, uneven filling of the orbitals or slight distortion can give a site a gradient or an asymmetry that the structure's symmetry forbids. Where it makes a site's atoms differ, the largest is given. An NQR line leaves out the hyperfine field of that order, which would split it.", "The remaining notes are on the crystal's structure and ground state.", "In our tests on oxides of divalent Mn or Ni, the gap in r²SCAN with a U was mostly too narrow, by up to 1.8 eV.", "r²SCAN+U can choose the wrong magnetic order, or give one to a crystal that really has none."], "caution": "Some of these results are doubtful; see the notes after them.", "values": {"sites": {"K1": {"Vzz_1e21_V_per_m2": -1.53, "asymmetry": 0.92, "isotope": "39K", "quadrupole_coupling_size_MHz": 2.23, "highest_NQR_line_MHz": 1.26}, "K2": {"Vzz_1e21_V_per_m2": -1.36, "asymmetry": 0.33, "isotope": "39K", "quadrupole_coupling_size_MHz": 1.99, "highest_NQR_line_MHz": 1.01}, "Ni": {"Vzz_1e21_V_per_m2": 1.78, "asymmetry": 0.36, "isotope": "61Ni", "quadrupole_coupling_size_MHz": 6.96, "highest_NQR_line_MHz": 3.56}, "N1": {"Vzz_1e21_V_per_m2": 0.7, "asymmetry": 0.21, "Vzz_axis": "towards a neighbouring O", "isotope": "14N", "quadrupole_coupling_size_MHz": 0.347, "highest_NQR_line_MHz": 0.279}, "N2": {"Vzz_1e21_V_per_m2": 0.73, "asymmetry": 0.03, "Vzz_axis": "towards a neighbouring O", "isotope": "14N", "quadrupole_coupling_size_MHz": 0.362, "highest_NQR_line_MHz": 0.274}, "N3": {"Vzz_1e21_V_per_m2": 0.8, "asymmetry": 0.9, "Vzz_axis": "at 88° to its shortest bond (to O)", "isotope": "14N", "quadrupole_coupling_size_MHz": 0.396, "highest_NQR_line_MHz": 0.386}, "N4": {"Vzz_1e21_V_per_m2": 0.63, "asymmetry": 0.41, "Vzz_axis": "at 87° to its shortest bond (to O)", "isotope": "14N", "quadrupole_coupling_size_MHz": 0.309, "highest_NQR_line_MHz": 0.264}, "O1": {"Vzz_1e21_V_per_m2": 21.3, "asymmetry": 0.93, "isotope": "17O", "quadrupole_coupling_size_MHz": 13.2, "highest_NQR_line_MHz": 3.52}, "O2": {"Vzz_1e21_V_per_m2": 21.5, "asymmetry": 0.87, "isotope": "17O", "quadrupole_coupling_size_MHz": 13.3, "highest_NQR_line_MHz": 3.59}, "O3": {"Vzz_1e21_V_per_m2": 20.9, "asymmetry": 0.99, "isotope": "17O", "quadrupole_coupling_size_MHz": 12.9, "highest_NQR_line_MHz": 3.42}, "O4": {"Vzz_1e21_V_per_m2": -21.0, "asymmetry": 1.0, "isotope": "17O", "quadrupole_coupling_size_MHz": 13.0, "highest_NQR_line_MHz": 3.44}, "O5": {"Vzz_1e21_V_per_m2": 22.6, "asymmetry": 0.58, "isotope": "17O", "quadrupole_coupling_size_MHz": 14.0, "highest_NQR_line_MHz": 3.96}, "O6": {"Vzz_1e21_V_per_m2": -20.8, "asymmetry": 0.98, "isotope": "17O", "quadrupole_coupling_size_MHz": 12.9, "highest_NQR_line_MHz": 3.41}, "O7": {"Vzz_1e21_V_per_m2": 22.2, "asymmetry": 0.47, "isotope": "17O", "quadrupole_coupling_size_MHz": 13.7, "highest_NQR_line_MHz": 3.96}, "O8": {"Vzz_1e21_V_per_m2": 21.5, "asymmetry": 0.58, "isotope": "17O", "quadrupole_coupling_size_MHz": 13.3, "highest_NQR_line_MHz": 3.78}, "O9": {"Vzz_1e21_V_per_m2": 21.2, "asymmetry": 0.53, "isotope": "17O", "quadrupole_coupling_size_MHz": 13.1, "highest_NQR_line_MHz": 3.76}, "O10": {"Vzz_1e21_V_per_m2": 21.3, "asymmetry": 0.48, "isotope": "17O", "quadrupole_coupling_size_MHz": 13.2, "highest_NQR_line_MHz": 3.8}, "O11": {"Vzz_1e21_V_per_m2": -20.6, "asymmetry": 0.94, "isotope": "17O", "quadrupole_coupling_size_MHz": 12.8, "highest_NQR_line_MHz": 3.41}, "O12": {"Vzz_1e21_V_per_m2": 22.1, "asymmetry": 0.49, "isotope": "17O", "quadrupole_coupling_size_MHz": 13.7, "highest_NQR_line_MHz": 3.93}}}, "structure": {"cell": {"a": 16.843, "b": 7.002, "c": 9.069, "beta": 98.23}, "sites": [["K", "4a", 0, 0.1256, 0], ["K", "4a", 0.1999, 0.3406, 0.4375], ["Ni", "4a", 0.3219, 0.1528, 0.8272], ["N", "4a", 0.0017, 0.4264, 0.3635], ["N", "4a", 0.1469, 0.1637, 0.7524], ["N", "4a", 0.2766, 0.1703, 0.1261], ["N", "4a", 0.3793, 0.4476, 0.7341], ["O", "4a", 0.0136, 0.2681, 0.3094], ["O", "4a", 0.058, 0.4609, 0.902], ["O", "4a", 0.0952, 0.1681, 0.6408], ["O", "4a", 0.1391, 0.0705, 0.8649], ["O", "4a", 0.2113, 0.2623, 0.748], ["O", "4a", 0.2474, 0.3268, 0.0925], ["O", "4a", 0.2782, 0.1095, 0.2586], ["O", "4a", 0.3056, 0.0639, 0.0354], ["O", "4a", 0.3583, 0.3097, 0.6466], ["O", "4a", 0.3616, 0.4303, 0.8656], ["O", "4a", 0.4161, 0.4143, 0.198], ["O", "4a", 0.4315, 0.0204, 0.8826]], "relaxed_in": "r²SCAN+U (U = 2.4 eV on Ni)", "starting_structure": "a calculated one from the Materials Project"}, "ground_state": {"method": "r²SCAN+U", "program": "our DFT code", "energy_above_hull_meV_per_atom": 0, "magnetic_order": "ferromagnetic", "kind_of_order_is_decided_in_this_method": false}, "notes_on_the_results": {"notes": ["By Löwdin's projections, N1's p orbital along the axis of Vzz holds 0.98 electrons, and the two across it 1.07 each on average; N2's p orbital along the axis of Vzz holds 0.98 electrons, and the two across it 1.06 each on average; N3's p orbital along the axis of Vzz holds 0.98 electrons, and the two across it 1.06 each on average. These counts move charge from anions to cations, so they compare only between sites with like neighbours, and to about 0.03 electron. In our tests an imbalance of under 0.2 electron followed the gradient poorly.", "Where the asymmetry is near 1, Vzz's sign and axis say little.", "The remaining notes are on the crystal's structure and ground state.", "The magnetic order is undecided, since the lowest states are too close to rank with confidence."]}, "run_times": {"this_property": ["Our DFT code, r²SCAN+U single point with electric field gradients (38 atoms, 100 k-points, spin-polarised): 1.9 min on 16 vCPUs (AMD EPYC).", "Our DFT code, r²SCAN+U single point (38 atoms, 100 k-points, spin-polarised): 2.2 min on 16 vCPUs (AMD EPYC).", "Together these used 66 vCPU-minutes."]}}